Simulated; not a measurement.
{"reaction": "TiI(OMe)3 → Ti(OMe)3 + I", "what": "Loss of I from iodotrimethoxotitanium as a radical, in the gas", "ligands": {"OMe": "methoxo"}, "about": "Each species is calculated as one uncharged molecule in vacuum, in its lowest form found, whatever its form in a real solid, liquid or vapour. Molecules are chosen to fill series, and some have never been made.", "series": ["Loss of I from MI(OMe)3 as a radical, in the gas", "Loss of X from Ti(OMe)3X as a radical, in the gas", "Loss of I from TiIZ3 as a radical, in the gas"], "method": {"program": "The DFT code, in Gaussian basis sets, with all electrons and scalar relativity (X2C).", "structures": "Shapes, conformers and spins were searched with the learned potential OrbMol-v2. The lowest few of each spin were then relaxed in PBE0-D3(BJ), which also gave the harmonic vibrations. That used x2c-TZVPPall on C and H, and the energies' basis on other atoms.", "energies": "Single points on those structures, each with a search for lower electronic states, in x2c-TZVPPall (quadruple zeta from K on) with added diffuse functions, and with no counterpoise correction. Open shells are unrestricted, and so is a singlet where that lowers it. Each species has the spin that is lowest in ωB97M-V, which is the main method. ωB97M(2) is a double hybrid. Its second-order term can fail badly for a partly filled d shell, above all in the first row.", "CCSD(T)": "On restricted Hartree–Fock orbitals, in x2c-TZVPPall, plus MP2's change on going to x2c-QZVPPall with added diffuse functions. Hf to Hg instead have cc-pwCVTZ-PP and cc-pwCVQZ-PP, with core potentials. The valence is correlated, with any shells just under it, and the rest is frozen. It isn't extrapolated to a complete basis.", "thermal_terms": "An ideal gas at 1 bar, of rigid rotors with PBE0-D3(BJ)'s unscaled harmonic vibrations. The entropy of modes under about 100 cm⁻¹ is damped by Grimme's formula. Only one conformer counts, so entropies and free energies of floppy molecules are rough. All the methods share these terms, and the spin–orbit shift.", "charges_and_bond_orders": "Intrinsic charges and spin populations come from the DFT code's own form of intrinsic atomic orbitals, and bond orders are Wiberg–Mayer indices in similar orbitals.", "spin_orbit_coupling": "Its shift is that of self-consistent two-component PBE0, in a triple-zeta basis with spin–orbit core potentials on heavy atoms. A light degenerate radical has its first-order lowering instead, and a free F, Cl or Br atom has its hydride's shift plus that lowering (an atom's from the DFT code's built-in PBE atom)."}, "check_against_measurements": "On 30 measured transition metals' bond enthalpies (nearly all to F, Cl or methyl, and none of them to Zr or Hf), ωB97M-V is off by a mean of 18 kJ/mol (4.8%), and passes the marks that were set beforehand. Its changes between like molecules are 23% off, and 47 of the 49 clear ones have the right sign. The other methods' mean errors are PBE0-D3(BJ) 3.7%, r²SCAN-D4 6.2%, ωB97M(2) 5.3%, CCSD(T) 3.8% on 25. CCSD(T)'s leaves out 1 case with a free Cu atom or opposed spins, withheld by a rule made after this check showed that such values can be far off.", "check_of_the_search": "Of 139 random reactions that were searched again, with 2.5 times the effort and other random starts, 0 of 263 species and 2 of 32 saddles came out over 4 kJ/mol lower. The largest fall in a barrier was 41 kJ/mol (13%). The reaction enthalpies moved by a mean of 0.1 kJ/mol (0.04%). That leaves out 1 whose repeat hadn't ended.", "doubts": ["Some of these results are doubtful; see the notes after them."], "products_less_reactants": {"enthalpy_at_298_K_kJ_per_mol": {"ωB97M-V": 250.9, "PBE0-D3(BJ)": 274.6, "r²SCAN-D4": 298.9, "ωB97M(2)": 284.8, "CCSD(T)": 281.2}, "agreement": "The 5 values agree on its sign. They span 48 kJ/mol, or 19% of ωB97M-V's.", "its_parts_kJ_per_mol": {"ωB97M-V electronic energy": 285.7, "spin–orbit shift": -31.7, "PBE0-D3(BJ) zero-point energy": -5.3, "heating to 298 K": 2.3}, "PBE0-D3(BJ)_entropy_at_298_K_J_per_mol_K": 150, "ωB97M-V_Gibbs_energy_at_1_bar_kJ_per_mol": {"298 K": 206, "500 K": 175, "700 K": 144}, "D3(BJ)_dispersion's_part_of_PBE0's_value_kJ_per_mol": 12.1}, "the_broken_bond_in_PBE0-D3(BJ)": {"ligand": "I", "distances_Å": {"Ti–I": 2.623}, "bond_order": 0.87, "relaxed_force_constant_N_per_m": 140, "ligand's_intrinsic_charge_e": -0.43, "ligand's_Bader_charge_e": -0.59, "electronic_energy_to_part_the_unrelaxed_fragments_kJ_per_mol": 354, "their_relaxation_afterwards_kJ_per_mol": {"the rest": -45, "the ligand": 0}}, "ceilings_on_the_rate": {"method": "A rough ceiling, as no path was searched: the equilibrium constant, times the rate at which the two products would rejoin if every collision of hard spheres 5 Å across did so, and at most kT/h. A barrier to rejoining, a change of spin or the need to line up makes the real rate lower, perhaps by powers of ten. It's the forward rate alone, in the high-pressure limit, so a small molecule at a reactor's pressure can be far slower, and a surface far faster. The rates aren't checked against measurements, and an error of 10 kJ/mol changes one 8-fold at 300 °C. The methods share their entropies, whose error can be tenfold too, and isn't in the spread.", "200 °C": {"log10_of_the_rate_per_s": {"ωB97M-V": -10.1, "PBE0-D3(BJ)": -12.7, "r²SCAN-D4": -15.4, "ωB97M(2)": -13.8, "CCSD(T)": -13.4}, "spread_across_methods_in_powers_of_ten": 5.3, "in_ωB97M-V": {"set_by": "the products' parting", "ΔH_kJ_per_mol": 251, "log10_of_the_prefactor_of_exp(−ΔH/RT)_per_s": 17.6}}, "300 °C": {"log10_of_the_rate_per_s": {"ωB97M-V": -5.3, "PBE0-D3(BJ)": -7.4, "r²SCAN-D4": -9.6, "ωB97M(2)": -8.4, "CCSD(T)": -8.0}, "spread_across_methods_in_powers_of_ten": 4.4, "in_ωB97M-V": {"set_by": "the products' parting", "ΔH_kJ_per_mol": 250, "log10_of_the_prefactor_of_exp(−ΔH/RT)_per_s": 17.5}}, "400 °C": {"log10_of_the_rate_per_s": {"ωB97M-V": -1.9, "PBE0-D3(BJ)": -3.7, "r²SCAN-D4": -5.6, "ωB97M(2)": -4.5, "CCSD(T)": -4.2}, "spread_across_methods_in_powers_of_ten": 3.7, "in_ωB97M-V": {"set_by": "the products' parting", "ΔH_kJ_per_mol": 250, "log10_of_the_prefactor_of_exp(−ΔH/RT)_per_s": 17.5}}}, "species": [{"species": "TiI(OMe)3", "name": "iodotrimethoxotitanium", "formula": "C3H9IO3Ti", "spin": "singlet", "starts_relaxed": {"by the learned potential": 32, "by DFT, until clearly higher": 2}, "in_PBE0-D3(BJ)": {"bonds_to_the_centre": [{"ligand": "I", "count": 1, "distances_Å": {"Ti–I": 2.623}, "bond_order": 0.87, "relaxed_force_constant_N_per_m": 140, "ligand's_intrinsic_charge_e": -0.43}, {"ligand": "OMe", "count": 3, "distances_Å": {"Ti–O": 1.764}, "bond_order": 1.06, "relaxed_force_constant_N_per_m": 386, "ligand's_intrinsic_charge_e": -0.31}], "angles_degrees": {"I–Ti–O": [108], "O–Ti–O": [111]}, "centre's_charge_e": {"intrinsic": 1.36, "Bader": 2.2}, "dipole_moment_D": 4.25, "highest_filled_level_eV": -7.0, "orbital_gap_eV": 5.61, "zero_point_energy_kJ_per_mol": 331.2, "entropy_at_298_K_J_per_mol_K": 499, "strongest_harmonic_infrared_bands_[cm⁻¹,km/mol]": [[655, 255], [1172, 246], [1194, 1007], [1227, 223], [3021, 243]], "atoms_Å": "Ti 0.000 0.000 0.000; I 0.820 1.431 -2.039; C 1.081 1.176 2.605; O 0.305 0.913 1.478; H 1.667 2.085 2.445; H 0.434 1.324 3.474; H 1.766 0.347 2.811; C -3.054 -0.011 0.108; O -1.726 -0.306 -0.194; H -3.505 0.546 -0.718; H -3.616 -0.938 0.252; H -3.124 0.591 1.019; C 0.992 -2.877 -0.276; O 0.900 -1.517 0.013; H 1.605 -3.024 -1.168; H 1.460 -3.402 0.561; H 0.002 -3.307 -0.454"}}, {"species": "Ti(OMe)3", "name": "trimethoxotitanium", "formula": "C3H9O3Ti", "spin": "doublet", "⟨S²⟩_in_ωB97M-V": 0.752, "starts_relaxed": {"by the learned potential": 32, "by DFT, until clearly higher": 1}, "in_PBE0-D3(BJ)": {"bonds_to_the_centre": [{"ligand": "OMe", "count": 3, "distances_Å": {"Ti–O": 1.791}, "bond_order": 0.95, "relaxed_force_constant_N_per_m": 405, "ligand's_intrinsic_charge_e": -0.42}], "angles_degrees": {"O–Ti–O": [120]}, "centre's_charge_e": {"intrinsic": 1.25, "Bader": 1.92}, "centre's_intrinsic_spin_population": 1.07, "dipole_moment_D": 0.03, "highest_filled_level_eV": -5.28, "orbital_gap_eV": 4.35, "zero_point_energy_kJ_per_mol": 325.9, "entropy_at_298_K_J_per_mol_K": 468, "strongest_harmonic_infrared_bands_[cm⁻¹,km/mol]": [[206, 29], [620, 308], [1226, 1595], [3004, 346], [3072, 224]], "atoms_Å": "Ti 0.000 0.000 0.000; C -2.949 -1.004 0.613; O -1.660 -0.564 0.366; H -2.949 -1.786 1.380; H -3.402 -1.415 -0.295; H -3.578 -0.181 0.968; C 1.342 -0.716 -2.787; O 0.753 -0.405 -1.573; H 0.824 -1.552 -3.268; H 2.392 -0.996 -2.649; H 1.306 0.144 -3.464; C 1.593 1.722 2.140; O 0.903 0.973 1.202; H 1.479 2.792 1.937; H 2.661 1.483 2.119; H 1.217 1.525 3.150"}}, {"species": "I", "name": "iodine atom", "formula": "I", "smiles": "[I]", "spin": "doublet", "⟨S²⟩_in_ωB97M-V": 0.753}], "notes_on_the_results": {"doubts": ["ωB97M-V's reaction energy is 30 kJ/mol below CCSD(T)'s 316 (both electronic), so the main value is unsure."]}, "run_times": ["search over shapes, conformers and spins, with the learned potential OrbMol-v2, 2 runs (16 to 17 atoms): 94 to 109 s each on 4 vCPUs (AMD EPYC).", "PBE0-D3(BJ) relaxations and vibrations, in the DFT code, 2 runs (16 to 17 atoms): 177 to 452 s each on 8 vCPUs (AMD EPYC).", "single points in four functionals, with PBE0's charges and bond orders, in the DFT code, 2 runs (16 to 17 atoms): 146 to 165 s each on 8 vCPUs (AMD EPYC).", "PBE0-D3(BJ) relaxations and vibrations, in the DFT code (1 atoms): 6 s on 4 vCPUs (AMD EPYC).", "single points in four functionals, with PBE0's charges and bond orders, in the DFT code (1 atoms): 7 s on 4 vCPUs (AMD EPYC).", "PBE0 single points without and with spin–orbit coupling, in the DFT code (17 atoms): 15 s on 8 vCPUs (AMD EPYC).", "CCSD(T) in a triple-zeta basis, and MP2 in a quadruple-zeta one, in the DFT code, 2 runs (16 to 17 atoms): 340 to 926 s each on 32 vCPUs (AMD EPYC).", "PBE0 single points without and with spin–orbit coupling, in the DFT code, 2 runs (1 to 16 atoms): 4 to 114 s each on 4 vCPUs (AMD EPYC).", "CCSD(T) in a triple-zeta basis, and MP2 in a quadruple-zeta one, in the DFT code, in which at least one calculation stopped for want of memory (16 atoms): 215 s on 16 vCPUs (AMD EPYC).", "CCSD(T) in a triple-zeta basis, and MP2 in a quadruple-zeta one, in the DFT code (1 atoms): 5 s on 4 vCPUs (AMD EPYC).", "PBE0-D3(BJ) single points of the two unrelaxed fragments, in the DFT code (16 atoms): 15 s on 4 vCPUs (AMD EPYC)."]}